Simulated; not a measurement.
{"formula": "PuCoGeH2", "space_group": "Cmcm", "property": "band gap", "method": {"name": "HSE06, without phonons or spin–orbit coupling", "program": "dft", "known_error": "In our tests HSE06 closed several narrow gaps, of up to 0.3 eV, and an optical one of 0.75 eV. A zero can also be false where the real crystal has a lower symmetry."}, "notes": ["The run keeps the crystal's symmetry, so it could miss a gap that needs orbitals or charges to order.", "The remaining notes are on the crystal's structure and ground state.", "A partly filled 5f shell has several states in r²SCAN, and a calculation can end in one that is up to 0.1 eV per atom above the lowest, with another gap and another ranking of the magnetic orders. In our tests, r²SCAN's volumes for metals with moments on plutonium ran from 6% too small to 10% too large.", "The ground state's moments on plutonium are the spins alone, without the orbital moments that spin–orbit coupling brings. The real moments on plutonium, and their order, may be quite different, and in many such metals they vanish.", "DFT can miss strong correlation in the 5f bands of plutonium, so the real states at the Fermi level may be quite different.", "r²SCAN can give a metal moments that are too large, or that the real one lacks, and can choose the wrong order."], "values": {"band_gap_eV": 0.0}, "structure": {"cell": {"a": 3.828, "b": 10.517, "c": 5.787}, "sites": [["Pu", "4c", 0, 0.2897, 0.25], ["Co", "4a", 0, 0, 0], ["Ge", "4c", 0, 0.57, 0.25], ["H", "8f", 0, 0.152, 0.5562]], "relaxed_in": "r²SCAN", "starting_structure": "a calculated one from the Alexandria database"}, "ground_state": {"method": "r²SCAN", "program": "dft", "energy_above_hull_meV_per_atom": 13, "band_gap_eV": 0.0, "band_gap_with_spin_orbit_eV": 0.0, "magnetic_order": "ferromagnetic"}, "notes_on_the_results": {"notes": ["Neither spin has a gap at the Fermi level in HSE06."]}, "run_times": {"this_property": ["HSE06 single point with band energies, 2 runs (10 atoms, 144 k-points, bands at 14 k-points, spin-polarised): 12 min each on 16 vCPUs (Intel Xeon).", "PBEsol+U single point, 4 runs (10 atoms, 36 k-points, spin-polarised): 5 to 23 s each on 4 vCPUs (AMD EPYC), summing to 43 s.", "PBEsol+U search for the lowest filling of the orbitals (10 atoms, 36 k-points, spin-polarised, light settings): 66 s on 4 vCPUs (AMD EPYC).", "HSE06 single point with band energies, with its SCF unconverged (10 atoms, 144 k-points, bands at 14 k-points, spin-polarised): 88 s on 16 vCPUs (Intel Xeon).", "Together these used 6.8 vCPU-hours."]}}